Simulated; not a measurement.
{"formula": "Pd2SnTe", "space_group": "P-6m2", "property": "Mössbauer parameters", "of": {"nucleus": "119Sn"}, "method": {"name": "r²SCAN", "program": "dft", "known_error": "In our tests its isomer shifts missed 27 measured ones by 0.12 mm/s on average, and its splittings were typically a quarter off, and too large for tin(II)."}, "notes": ["The parameters are for atoms at rest. Velocities are for the γ ray of 23.87 keV. The splitting has the sign of eQVzz, for the excited level's tabulated quadrupole moment Q of −132 mb (Stone, IAEA, INDC(NDS)-0833, 2021).", "The isomer shift is against CaSnO₃ or SnO₂, from the density at the nucleus by a straight line that is fitted to the measured shifts of 27 sites. How well it ranks similar crystals hasn't been tested.", "Spin–orbit coupling is left out, which can move the gradients at and beside Sn and Te. In our tests it moved some heavy elements' by next to nothing, and Bi's in Bi₂Se₃ by over half."], "structure": {"cell": {"a": 4.108, "c": 5.726}, "sites": [["Pd", "2g", 0, 0, 0.2429], ["Sn", "1c", "1/3", "2/3", 0], ["Te", "1f", "2/3", "1/3", 0.5]], "relaxed_in": "r²SCAN", "starting_structure": "a calculated one, made by putting other elements into a structure from the Materials Project or the Crystallography Open Database and relaxing it with the learned potential PET-OMat"}, "values": {"sites": {"Sn": {"isomer_shift_mm_per_s": 2.08, "quadrupole_splitting_mm_per_s": -1.01, "Vzz_1e21_V_per_m2": 12.1, "asymmetry": 0, "Vzz_axis": "along c"}}}, "ground_state": {"method": "r²SCAN", "program": "dft", "energy_above_hull_meV_per_atom": 6, "magnetic_order": "none"}, "notes_on_the_results": {"notes": ["By Löwdin's projections, Sn's valence shell holds 1.53 s and 2.43 p electrons, of which the p orbital along the axis of Vzz holds 0.75 electrons, and the two across it 0.84 each on average. These counts move charge from anions to cations, so they compare only between sites with like neighbours, and to about 0.03 electron. In our tests an imbalance of under 0.2 electron followed the gradient poorly. In a few test crystals an s electron was worth about +3.6 mm/s of shift, and a p electron −0.4."]}, "run_times": {"this_property": ["r²SCAN single point with electric field gradients (4 atoms, 14,580 k-points): 22 s on 16 vCPUs (AMD EPYC).", "r²SCAN single point with electric field gradients (4 atoms, 5,600 k-points): 33 s on 4 vCPUs (AMD EPYC).", "r²SCAN single point (4 atoms, 3,072 k-points): 28 s on 4 vCPUs (AMD EPYC).", "Together these used 9.9 vCPU-minutes."]}}